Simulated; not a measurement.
{"formula": "SrCu5Au7", "space_group": "Imm2", "property": "plasma frequency and Fermi velocity", "method": {"name": "r²SCAN", "program": "The DFT code and BoltzTraP2 26.3.1", "known_error": "In our tests on 28 metals, its plasma frequencies missed the measured ones by 13% in the median and were mostly too high, most of all in the magnets Fe and FeSn, at 1.7 and 2.6 times the measured."}, "notes": ["BoltzTraP2 interpolated the bands from 2823 irreducible k-points. The sums over the Fermi surface are at 300 K, without spin–orbit coupling. The plasma frequency is Drude's, unscreened. All electrons are taken to have one mean free path λ, which isn't calculated. Correlations that make electrons heavier are left out."], "structure": {"cell": {"a": 5.231, "b": 9.048, "c": 9.079}, "sites": [["Sr", "2a", 0, 0, 0], ["Cu", "2b", 0, 0.5, 0.2622], ["Cu", "8e", 0.2486, 0.255, 0.2466], ["Au", "2a", 0, 0, 0.3437], ["Au", "2a", 0, 0, 0.6622], ["Au", "2b", 0, 0.5, 0.7227], ["Au", "4d", 0, 0.2885, 0.4922], ["Au", "4d", 0, 0.3441, 0.0019]], "relaxed_in": "r²SCAN", "starting_structure": "a calculated one from the Alexandria database"}, "values": {"plasma_frequency_eV": 4.89, "rms_fermi_velocity_1e5_m_per_s": 7.5, "resistivity_times_mean_free_path_1e-16_ohm_m2": 16.7, "lowest_plasma_frequency_eV": 4.28, "highest_plasma_frequency_eV": 5.21, "resistivity_times_mean_free_path_along_best_axis_1e-16_ohm_m2": 15.4, "resistivity_times_mean_free_path_along_worst_axis_1e-16_ohm_m2": 19.4}, "ground_state": {"method": "r²SCAN", "program": "dft", "energy_above_hull_meV_per_atom": 26, "magnetic_order": "none"}, "notes_on_the_results": {"notes": ["The plasma frequency is 5.21 eV along c, 5.13 along b and 4.28 along a, with a root mean square of 4.89. On their own k-mesh, these sums have 0.27 states per eV and atom at the Fermi level.", "The resistivity times λ is 15.4 × 10⁻¹⁶ Ω m² along c, 15.8 along b and 19.4 along a, with a harmonic mean of 16.7."]}, "run_times": {"this_property": ["r²SCAN single point with band energies, 13 runs (13 atoms, 256 k-points): from 14 s (bands at 72 k-points) to 2.5 min (bands at 706 k-points) on 16 vCPUs, summing to 15 min.", "BoltzTraP2, band interpolation and Boltzmann transport, 5 runs (13 atoms): from 8 s (5 bands, 72 irreducible k-points) to 57 s (6 bands, 2,823 irreducible k-points) on 4 vCPUs (AMD EPYC), summing to 99 s.", "Together these used 4.2 vCPU-hours."]}}